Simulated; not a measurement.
{"formula": "Cs2CrCl2F4", "space_group": "I4/mmm", "property": "effective masses", "method": {"name": "r²SCAN+U+rVV10 without spin–orbit coupling or phonons, as the bare bands' conductivity masses, averaged over each edge's carriers at 300 K", "program": "The DFT code and BoltzTraP2 26.3.1"}, "notes": ["A carrier's mass is the harmonic mean over directions.", "The distance to the next band is the least at one k-point, among the states within 0.1 eV of the edge.", "A density-of-states mass is that of one band with both spins which would hold as many carriers.", "Spin–orbit coupling splits a degenerate valence top, and can make the holes' density-of-states mass lighter.", "The moments are held in their order, which a real crystal may have lost at 300 K. Another order, even of nearly the same energy, can halve or double a heavy mass.", "Values are capped at 50 mₑ. A heavier mass is only rough, and the interpolation's noise can make it far too light.", "These masses can depend strongly on the U, and with the same U two codes differed by a quarter in one of our tests. Real carriers in such a crystal may hop as small polarons, which are left out.", "Coordinates of k are in the reciprocal axes of the conventional cell.", "The remaining notes are on the crystal's structure and ground state.", "In our tests on five chlorides and bromides, the gap in r²SCAN with a U was up to 1.5 eV too narrow. We have tested no fluoride, whose gap may be several eV too narrow.", "r²SCAN+U+rVV10 can choose the wrong magnetic order, or give one to a crystal that really has none."], "caution": "Some of these results are doubtful; see the notes after them.", "structure": {"cell": {"a": 6.891, "c": 8.261}, "sites": [["Cs", "4d", 0, 0.5, 0.25], ["Cr", "2a", 0, 0, 0], ["Cl", "4e", 0, 0, 0.2824], ["F", "8h", 0.1857, 0.1857, 0]], "relaxed_in": "r²SCAN+U+rVV10 (U = 1 eV on Cr)", "starting_structure": "a calculated one, made by putting other elements into a structure from the Materials Project or the Crystallography Open Database and relaxing it with the learned potential PET-OMat"}, "values": {"electron_mass_mₑ": "over 50", "electron_masses_by_direction_mₑ": {"in the ab plane": "over 50", "along c": 40}, "electron_density_of_states_mass_mₑ": 11, "effective_density_of_conduction_states_at_300_K_per_cm3": 9.6e+20, "conduction_bottom_at": "zone-boundary point k = (0, 0, 1)", "distance_to_the_next_conduction_band_of_its_spin_eV": 2.16, "distance_to_the_conduction_bottom_of_the_other_spin_eV": 1.45, "hole_mass_mₑ": 3.2, "hole_masses_by_direction_mₑ": {"in the ab plane": 2.9, "along c": 4.1}, "hole_density_of_states_mass_mₑ": 5.7, "effective_density_of_valence_states_at_300_K_per_cm3": 3.4e+20, "valence_top_at": "zone-boundary point k = (0, 0, 1)", "distance_to_the_next_valence_band_of_its_spin_eV": 0.0, "distance_to_the_valence_top_of_the_other_spin_eV": 0.21}, "ground_state": {"method": "r²SCAN+U+rVV10", "program": "dft", "energy_above_hull_meV_per_atom": 51, "magnetic_order": "ferromagnetic", "kind_of_order_is_decided_in_this_method": false}, "notes_on_the_results": {"notes": ["Electrons, whose edge lies at the zone-boundary point k = (0, 0, 1): 65 mₑ in the ab plane and 40.0 along c, with a harmonic mean of 54. Their density-of-states mass, that of one band with both spins which would hold as many carriers as all their valleys do, is 11.4 mₑ. At the edge's own wavevector, the next band of its spin lies 2.16 eV higher. Among the states within 0.1 eV of the edge, that vertical distance is no smaller. The other spin's edge lies about 1.45 eV higher.", "Two bands of one spin meet at the valence top, to within 5 meV.", "HSE06 puts the valence top at Γ, so the holes' masses may differ from these.", "The gap of these bands, 0.98 eV, is well under HSE06's, 2.39, but HSE06 can overstate the gaps of such compounds, so either may be the nearer.", "The remaining notes are on the crystal's structure and ground state.", "The magnetic order is undecided, since the lowest states are too close to rank with confidence.", "The gap depends on the order: in r²SCAN+U+rVV10 and on the same k-points, another state, with opposed spins and no net moment, has a gap that is 0.08 eV wider."], "on_the_method": {"known_error": "We have no test on magnets or on bands as narrow as its electrons' and holes', whose masses depend strongly on the functional and the U, and whose real carriers often hop as small polarons."}}, "run_times": {"this_property": ["r²SCAN+U+rVV10 single point with band energies, 5 runs (9 atoms, 6×6×6 k-mesh, spin-polarised): from 9 s (bands at 40 k-points) to 30 s (bands at 320 k-points) on 16 vCPUs (Intel Xeon), summing to 2.1 min.", "BoltzTraP2, band interpolation and Boltzmann transport (9 atoms, 11 bands, 377 irreducible k-points): 7 s on 4 vCPUs (AMD EPYC).", "Together these used 34 vCPU-minutes."]}}